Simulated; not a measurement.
{"formula": "BaSbO(BO3)", "space_group": "Pnma", "property": "point defect", "of": {"defect": "Si on B's site"}, "method": {"name": "HSE06 supercell at one k-point, with the atoms held where r²SCAN left them after a search in PBEsol, and corrected for its size", "program": "VASP 6.6.1, with our DFT code for the band gap and the permittivities, and pydefect 0.10.1 for the correction"}, "notes": ["Only the nearest neighbours are listed, so longer bonds may be left out.", "The remaining notes are on the crystal's structure and ground state.", "The gap in r²SCAN is typically 20 to 30% too narrow, by our tests."], "caution": "Some of these results are doubtful; see the notes after them.", "values": {"host_band_gap_eV": 4.83, "stable_charges": [1, 0, -1], "transition_levels": [{"charges": "+1/0", "above_valence_band_eV": 2.75, "below_conduction_band_eV": 2.08}, {"charges": "0/-1", "above_valence_band_eV": 4.62, "below_conduction_band_eV": 0.21}]}, "structure": {"cell": {"a": 8.662, "b": 5.076, "c": 9.824}, "sites": [["Ba", "4c", 0.0063, 0.25, 0.1883], ["Sb", "4c", 0.1964, 0.25, 0.5523], ["B", "4c", 0.298, 0.25, 0.9511], ["O", "4c", 0.3036, 0.25, 0.0908], ["O", "4c", 0.4132, 0.25, 0.5802], ["O", "8d", 0.2061, 0.5101, 0.3856]], "relaxed_in": "r²SCAN", "starting_structure": "a guess, made by putting other elements into another crystal's structure, and relaxing or resizing it with learned potentials"}, "ground_state": {"method": "r²SCAN", "program": "our DFT code", "energy_above_hull_meV_per_atom": 0, "magnetic_order": "none"}, "notes_on_the_results": {"notes": ["Charges from +1 to −1 were calculated, in a supercell of 56 atoms whose images lie 10.0 Å apart. There, at one mean-value k-point, away from Γ, VASP relaxed ten defect structures with PBEsol, and then, with r²SCAN, the best at each charge that the defect held. A relaxation stops, often at its first step in the second functional, once it is predicted to gain under 4 meV more in the first or 8 meV in the second, and that gain is counted. One that runs out of steps may have up to 50 meV left. The size correction (after Kumagai and Oba) uses a static permittivity of 7 to over 200 by axis.", "VASP then ran HSE06 on three of the defect's structures and on the perfect cell, with the atoms held. Those are the states that were stable in r²SCAN or might become so, and the hybrid hasn't tested any other charge. The valence-band top is the perfect cell's highest level, moved by r²SCAN's step from its k-point to the true top, and the gap of 4.8 eV is HSE06's by our DFT code. These values leave out spin–orbit coupling, which narrows the ground state's gap by 0.02 eV.", "As the Fermi level rises through the gap, the defect's charge goes from +1 to 0, then −1. (+1/0) lies 2.75 eV above the valence-band top and 2.08 eV below the conduction-band bottom. (0/−1) lies 4.62 eV above the valence-band top and 0.21 eV below the conduction-band bottom.", "Counting from the valence-band top, the study from r²SCAN's energies, in the same gap, has (+1/0) at 2.66 eV; (0/−1) at 4.56 eV.", "At a charge of +1, it has 4 O at 1.62 to 1.70 Å, where B had 3 O at 1.38 Å, and lies 1.0 Å off the site. At a charge of 0, with one unpaired electron and 73% of the atoms' spin on one Sb, it has 4 O at 1.61 to 1.64 Å, where B had 3 O at 1.38 Å, and lies 0.6 Å off the site, and one O atom has moved 1.2 Å towards the defect's site. At a charge of −1, it has 3 O at 1.67 Å, where B had 3 O at 1.38 Å, and lies 0.7 Å off the site.", "In the study in r²SCAN, the last electron at a charge of −1 is bound hardly more deeply, if at all, than one that traps itself in the perfect crystal, which gains 1.17 eV with its self-interaction avoided. So it may belong or pass to the host, and that charge may not be stable. HSE06 often makes so wide a gap too narrow, by a few tenths of an eV or, in the widest, by over 2 eV, so levels may lie further from one edge or both than is given, and one just inside the true gap may be missed."], "on_the_method": {"known_error": "Twenty donors' levels were 0.13 eV from measured ones on average, but the eight deeper than 0.1 eV were 0.3 off and the worst 1.2."}}, "run_times": {"this_property": ["Our DFT code, r²SCAN single point (28 atoms, 24 k-points): 21 s on 4 vCPUs (Intel Xeon).", "Our DFT code, HSE06 single point with band energies (28 atoms, 18 k-points, bands at 3 k-points): 99 s on 16 vCPUs (Intel Xeon).", "Our DFT code, r²SCAN single point with band energies (28 atoms, 54 k-points, bands at 4 k-points): 33 s on 4 vCPUs (Intel Xeon).", "Our DFT code, r²SCAN DFPT Γ-point phonons, permittivity and Born charges with their ground state (28 atoms, 24 k-points, further k-points of its own for the field's response): 96 s on 16 vCPUs (Intel Xeon).", "pydefect, finite-size charge corrections, 10 runs: 3 to 6 s each on 4 vCPUs, summing to 43 s.", "Its runs, timed or not, include those on the perfect crystal, and the semilocal search for the defect's structures."]}}